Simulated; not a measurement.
{"formula": "Sr4Ti3O10", "space_group": "I4/mmm", "property": "shifts of the vibrations at Γ with pressure", "method": {"name": "harmonic modes at Γ, from force constants by perturbation theory in r²SCAN, in cells with 2% less and more volume, with the shape and atoms relaxed", "program": "The DFT code, with our own scripts for the modes and their slopes", "known_error": "In our tests on 14 insulators without moments, half of 62 measured slopes, all under 10 cm⁻¹ per GPa, were met within 0.4, and nine in ten within 1.1."}, "notes": ["A Grüneisen parameter is −d ln ν/d ln V, and a slope is that times the frequency over the bulk modulus, both at zero pressure and 0 K.", "In our tests, two codes' Grüneisen parameters differed by up to 0.15 for lines above 170 cm⁻¹, and mostly by up to 0.4 for those from 90 to 150, and none under 90 was compared. For a line near 90 cm⁻¹ that pressure softens fast, they were −5.9 and −4.4.", "Polar modes are taken at their transverse frequencies.", "The remaining notes are on the crystal's structure and ground state.", "The gap in r²SCAN is typically 20 to 30% too narrow, by our tests."], "caution": "Some of these results are doubtful; see the notes after them.", "structure": {"cell": {"a": 3.905, "c": 28.145}, "sites": [["Sr", "4e", 0, 0, 0.2976], ["Sr", "4e", 0, 0, 0.4315], ["Ti", "2a", 0, 0, 0], ["Ti", "4e", 0, 0, 0.1401], ["O", "4c", 0, 0.5, 0], ["O", "4e", 0, 0, 0.0694], ["O", "4e", 0, 0, 0.2093], ["O", "8g", 0, 0.5, 0.1389]], "relaxed_in": "r²SCAN", "starting_structure": "a calculated one from the Materials Project"}, "values": {"highest_mode_slope_cm-1_per_GPa": 6.6, "highest_mode_gruneisen_parameter": 1.46, "least_gruneisen_parameter_of_modes_from_50_cm-1": 0.14, "modes": [{"frequency_cm-1": 51, "symmetry": "Eu", "allowed_in": "infrared", "gruneisen_parameter": 69.7, "slope_cm-1_per_GPa": 21.7, "kinetic_energy_and_motion": "O 40%, Ti 32%, Sr 28%; stretches Ti–O"}, {"frequency_cm-1": 68, "symmetry": "Eg", "allowed_in": "Raman", "gruneisen_parameter": 7.2, "slope_cm-1_per_GPa": 3.0, "kinetic_energy_and_motion": "Sr 64%, Ti 34%"}, {"frequency_cm-1": 91, "symmetry": "Eu", "allowed_in": "infrared", "gruneisen_parameter": 11.6, "slope_cm-1_per_GPa": 6.4, "kinetic_energy_and_motion": "Sr 48%, O 33%, Ti 18%"}, {"frequency_cm-1": 109, "symmetry": "Eg", "allowed_in": "Raman", "gruneisen_parameter": 2.8, "slope_cm-1_per_GPa": 1.9, "kinetic_energy_and_motion": "Sr 97%"}, {"frequency_cm-1": 141, "symmetry": "Eg", "allowed_in": "Raman", "gruneisen_parameter": 10.4, "slope_cm-1_per_GPa": 9.0, "kinetic_energy_and_motion": "O 91%; stretches Ti–O"}, {"frequency_cm-1": 141, "symmetry": "Eu", "allowed_in": "infrared", "gruneisen_parameter": 9.1, "slope_cm-1_per_GPa": 7.9, "kinetic_energy_and_motion": "Ti 60%, Sr 25%; stretches Ti–O"}, {"frequency_cm-1": 143, "symmetry": "A1g", "allowed_in": "Raman", "gruneisen_parameter": 2.4, "slope_cm-1_per_GPa": 2.1, "kinetic_energy_and_motion": "Sr 84%"}, {"frequency_cm-1": 145, "symmetry": "A2u", "allowed_in": "infrared", "gruneisen_parameter": 2.1, "slope_cm-1_per_GPa": 1.9, "kinetic_energy_and_motion": "Sr 89%"}, {"frequency_cm-1": 170, "symmetry": "Eg", "allowed_in": "Raman", "gruneisen_parameter": 3.36, "slope_cm-1_per_GPa": 3.5, "kinetic_energy_and_motion": "Ti 57%, Sr 35%"}, {"frequency_cm-1": 171, "symmetry": "Eu", "allowed_in": "infrared", "gruneisen_parameter": 3.85, "slope_cm-1_per_GPa": 4.0, "kinetic_energy_and_motion": "Ti 59%, Sr 34%"}, {"frequency_cm-1": 174, "symmetry": "Eu", "allowed_in": "infrared", "gruneisen_parameter": 2.5, "slope_cm-1_per_GPa": 2.7, "kinetic_energy_and_motion": "O 82%"}, {"frequency_cm-1": 176, "symmetry": "A2u", "allowed_in": "infrared", "gruneisen_parameter": 3.19, "slope_cm-1_per_GPa": 3.5, "kinetic_energy_and_motion": "Sr 43%, O 43%"}, {"frequency_cm-1": 189, "symmetry": "A1g", "allowed_in": "Raman", "gruneisen_parameter": 2.6, "slope_cm-1_per_GPa": 3.0, "kinetic_energy_and_motion": "Sr 91%"}, {"frequency_cm-1": 215, "symmetry": "A1g", "allowed_in": "Raman", "gruneisen_parameter": 2.0, "slope_cm-1_per_GPa": 2.6, "kinetic_energy_and_motion": "Ti 50%, O 28%, Sr 23%"}, {"frequency_cm-1": 239, "symmetry": "Eu", "allowed_in": "infrared", "gruneisen_parameter": 0.74, "slope_cm-1_per_GPa": 1.1, "kinetic_energy_and_motion": "O 99%"}, {"frequency_cm-1": 252, "symmetry": "A2u", "allowed_in": "infrared", "gruneisen_parameter": 2.64, "slope_cm-1_per_GPa": 4.1, "kinetic_energy_and_motion": "Ti 51%, O 47%"}, {"frequency_cm-1": 259, "symmetry": "Eg", "allowed_in": "Raman", "gruneisen_parameter": 0.69, "slope_cm-1_per_GPa": 1.1, "kinetic_energy_and_motion": "O 97%"}, {"frequency_cm-1": 272, "symmetry": "B2u", "allowed_in": "neither Raman nor infrared", "gruneisen_parameter": 0.14, "slope_cm-1_per_GPa": 0.2, "kinetic_energy_and_motion": "O 100%"}, {"frequency_cm-1": 275, "symmetry": "Eu", "allowed_in": "infrared", "gruneisen_parameter": 0.59, "slope_cm-1_per_GPa": 1.0, "kinetic_energy_and_motion": "O 100%"}, {"frequency_cm-1": 283, "symmetry": "A2u", "allowed_in": "infrared", "gruneisen_parameter": 1.98, "slope_cm-1_per_GPa": 3.4, "kinetic_energy_and_motion": "Ti 57%, O 34%; stretches Ti–O"}, {"frequency_cm-1": 297, "symmetry": "B1g", "allowed_in": "Raman", "gruneisen_parameter": 0.41, "slope_cm-1_per_GPa": 0.8, "kinetic_energy_and_motion": "O 100%"}, {"frequency_cm-1": 304, "symmetry": "B2u", "allowed_in": "neither Raman nor infrared", "gruneisen_parameter": 0.42, "slope_cm-1_per_GPa": 0.8, "kinetic_energy_and_motion": "O 100%"}, {"frequency_cm-1": 313, "symmetry": "Eg", "allowed_in": "Raman", "gruneisen_parameter": 0.61, "slope_cm-1_per_GPa": 1.2, "kinetic_energy_and_motion": "O 100%"}, {"frequency_cm-1": 482, "symmetry": "A1g", "allowed_in": "Raman", "gruneisen_parameter": 0.67, "slope_cm-1_per_GPa": 2.0, "kinetic_energy_and_motion": "O 85%, Ti 15%"}, {"frequency_cm-1": 505, "symmetry": "A2u", "allowed_in": "infrared", "gruneisen_parameter": 1.38, "slope_cm-1_per_GPa": 4.3, "kinetic_energy_and_motion": "O 97%"}, {"frequency_cm-1": 517, "symmetry": "Eu", "allowed_in": "infrared", "gruneisen_parameter": 2.01, "slope_cm-1_per_GPa": 6.4, "kinetic_energy_and_motion": "O 100%; stretches Ti–O"}, {"frequency_cm-1": 522, "symmetry": "A2u", "allowed_in": "infrared", "gruneisen_parameter": 0.55, "slope_cm-1_per_GPa": 1.8, "kinetic_energy_and_motion": "O 62%, Ti 38%"}, {"frequency_cm-1": 530, "symmetry": "Eg", "allowed_in": "Raman", "gruneisen_parameter": 1.88, "slope_cm-1_per_GPa": 6.1, "kinetic_energy_and_motion": "O 100%; stretches Ti–O"}, {"frequency_cm-1": 539, "symmetry": "Eu", "allowed_in": "infrared", "gruneisen_parameter": 1.81, "slope_cm-1_per_GPa": 6.0, "kinetic_energy_and_motion": "O 100%; stretches Ti–O"}, {"frequency_cm-1": 625, "symmetry": "A1g", "allowed_in": "Raman", "gruneisen_parameter": 0.99, "slope_cm-1_per_GPa": 3.8, "kinetic_energy_and_motion": "O 80%, Ti 19%; stretches Ti–O"}, {"frequency_cm-1": 703, "symmetry": "A2u", "allowed_in": "infrared", "gruneisen_parameter": 1.39, "slope_cm-1_per_GPa": 6.0, "kinetic_energy_and_motion": "O 87%; stretches Ti–O"}, {"frequency_cm-1": 737, "symmetry": "A1g", "allowed_in": "Raman", "gruneisen_parameter": 1.46, "slope_cm-1_per_GPa": 6.6, "kinetic_energy_and_motion": "O 92%; stretches Ti–O"}], "bulk_modulus_GPa": 163, "percent_change_of_axes_for_1_percent_of_volume": {"a": 0.33, "c": 0.35}}, "ground_state": {"method": "r²SCAN", "program": "dft", "energy_above_hull_meV_per_atom": 0, "magnetic_order": "none"}, "notes_on_the_results": {"notes": ["The line at 51 cm⁻¹ would turn imaginary within the range of volume, so its slope holds only close to the relaxed crystal.", "In its harmonic spectrum, by frozen waves, a mode at Γ or on the zone's boundary is too soft, beside the calculation's noise, to be sure of its frequency or that it's real."]}, "run_times": {"this_property": ["r²SCAN relaxation in a fixed cell, 5 runs (17 atoms, 200 k-points): from 8 s to 15 s (both of those: 4 steps) on 16 vCPUs, summing to 54 s.", "r²SCAN DFPT Γ-point phonons with their ground state, 3 runs (17 atoms, 81 k-points): 18 to 25 s each on 16 vCPUs (AMD EPYC), summing to 67 s.", "Together these used 32 vCPU-minutes."]}}